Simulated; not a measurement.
{"formula": "BaCO3", "space_group": "Pnma", "property": "point defect", "of": {"defect": "interstitial H"}, "method": {"name": "r²SCAN supercell at one k-point, searched from several starting structures in PBEsol, relaxed in VASP, given its energies by single points in our DFT code, corrected for its size, and set against HSE06's band edges", "program": "VASP 6.6.1 for the supercells' structures, with our DFT code for their energies, our DFT code for the band edges and the permittivity, and pydefect 0.10.1 for the correction", "known_error": "Hydrogen's levels were 0.07 eV from measured ones on average in eight semiconductors, though in wide gaps it came out deep where a shallow state is also seen; formation energies were 0.5 eV off for Schottky and Frenkel pairs, nearly all in halides, and a like calculation of neutral oxygen vacancies was 0.8 eV off. All those tests but the oxygen vacancies' had VASP's energies for the supercells, and not our DFT code's. The cells weren't relaxed again in our DFT code, which would usually change the energies only slightly."}, "notes": ["Charges from +1 to −1 were calculated, in a supercell of 80 atoms whose images lie 11.0 Å apart. There, at one mean-value k-point, away from Γ, VASP relaxed twelve defect structures with PBEsol, and then, with r²SCAN, the best at each charge that the defect held. A relaxation stops, often at its first step in the second functional, once it is predicted to gain under 4 meV more in the first or 8 meV in the second, and that gain is counted. One that runs out of steps may have up to 50 meV left. The size correction (after Kumagai and Oba) uses a static permittivity of 6.9 to 7.8 by axis.", "Only its likeliest places were calculated, so a lower one may have been missed. Only the nearest neighbours are listed, so longer bonds may be left out. HSE06 often makes so wide a gap too narrow, by a few tenths of an eV or, in the widest, by over 2 eV, so levels may lie further from one edge or both than is given, and one just inside the true gap may be missed. The edges' error also passes into the formation energies of charged states, and of those with a shallow or localised carrier.", "The remaining notes are on the crystal's structure and ground state.", "The gap in r²SCAN is typically 20 to 30% too narrow, by our tests."], "structure": {"cell": {"a": 6.396, "b": 5.332, "c": 8.948}, "sites": [["Ba", "4c", 0.2458, 0.25, 0.0838], ["C", "4c", 0.0823, 0.25, 0.7441], ["O", "4c", 0.0892, 0.25, 0.6001], ["O", "8d", 0.0825, 0.0406, 0.8163]], "relaxed_in": "r²SCAN", "starting_structure": "a measured one from the Crystallography Open Database"}, "values": {"host_band_gap_eV": 6.27, "stable_charges": [1, -1], "transition_levels": [{"charges": "+1/-1", "above_valence_band_eV": 3.52, "below_conduction_band_eV": 2.76}], "formation_energy_with_fermi_level_at_valence_band_top_eV": {"+1": -1.18, "-1": 5.85}, "formation_energy_with_fermi_level_in_mid_gap_eV": 1.96, "growth_for_these_energies": {"favours_the_defect": "most", "chemical_potentials_from_elements_at_0_K_eV": {"H": -0.71}, "in_equilibrium_with": ["H₂ gas at 1000 K and 1 bar"]}}, "ground_state": {"method": "r²SCAN", "program": "our DFT code", "energy_above_hull_meV_per_atom": 0, "magnetic_order": "none"}, "notes_on_the_results": {"notes": ["Aligned by the mean electrostatic potential, HSE06's valence-band top lies 0.88 eV below r²SCAN's, and its conduction-band bottom 0.43 eV above r²SCAN's, whose gap is 4.96 eV with the supercell's settings. Unless it is said below, a deep level stays put while those edges move, so its depth changes by that edge's shift.", "The formation energies and levels are from single points in our DFT code with r²SCAN, at the same k-point, on the structures that VASP relaxed: the perfect cell's and the defect's at charges of +1, 0 and −1. The elements' energies are our DFT code's too, as the chemical potentials are. The structures, the spins and the orbitals that decide which states count are VASP's. So are r²SCAN's own gap and band edges above.", "The level (+1/−1) takes more than one electron at once (negative U), and there the charge 0 lies 1.39 eV higher.", "At a charge of +1, it has 1 O at 1.04 Å. At a charge of −1, it has 1 C at 1.11 Å.", "With the Fermi level at the valence-band top, the formation energy is 3.73 eV at a charge of 0. By these runs that charge is never stable.", "H₂ is taken as no richer than at 1000 K and 1 bar, and all else is at 0 K. Steam and hydrogen's other gaseous compounds are counted only as solids at 0 K, so in a crystal that hydrogen reduces easily the true formation energy is higher. With the Fermi level less than 1.18 eV above the valence-band top, or less than 0.42 eV below the conduction-band bottom, its energy is below zero, so it would form until it had pushed the Fermi level back."]}, "run_times": {"this_property": ["Our DFT code, r²SCAN single point, 5 runs: from 11 s (20 atoms, 36 k-points) to 85 s (81 atoms, 1 k-point, spin-polarised) on 4 vCPUs, summing to 3.7 min.", "Our DFT code, HSE06 single point (20 atoms, 24 k-points): 39 s on 16 vCPUs (AMD EPYC).", "Our DFT code, r²SCAN single point with band energies (20 atoms, 90 k-points, bands at 4 k-points): 13 s on 4 vCPUs (AMD EPYC).", "Our DFT code, r²SCAN DFPT Γ-point phonons, permittivity and Born charges with their ground state (20 atoms, 36 k-points, further k-points of its own for the field's response): 31 s on 16 vCPUs (AMD EPYC).", "pydefect, finite-size charge corrections, 14 runs: 2 to 4 s each on 4 vCPUs, summing to 33 s.", "Its runs, timed or not, include those on the perfect crystal, and any on an element, but not those behind its hull of competing phases."]}}